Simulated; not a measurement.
{"formula": "HgBeTe2", "space_group": "P-4m2", "property": "second-order optical susceptibility", "method": {"name": "r²SCAN perturbation theory to third order, for the electrons at low frequency with the ions held, on the structure from r²SCAN+rVV10", "program": "The DFT code, with our own scripts for the figures over directions", "known_error": "In our tests on CdTe, ZnGeP₂, GaAs and ZnO, whose gaps in r²SCAN are under 1.5 eV, the largest entries were 1.2, 1.2, 1.35 and 3.2 times those measured with infrared light (ZnO's by Zu et al., arXiv:2304.14532), and a smaller entry was far rougher."}, "notes": ["The response has local fields but no excitons, and keeps r²SCAN's own gap, which is about 0.8 eV on its k-mesh, though a mesh can miss the band edges.", "d is half of χ⁽²⁾, in Voigt's notation with x, y and z along a, b and c. Symmetry, and Kleinman's at low frequency, gives the entries that aren't listed, and all change sign in the inverted crystal.", "A powder's d is Kurtz and Perry's root mean square over orientations, which ignores phase matching. The largest d is a size, without its sign.", "A direction in square brackets is a lattice vector's.", "If spin–orbit coupling, which this response leaves out, makes the real gap narrower than r²SCAN's is without it, the electrons' response is probably larger, and if it closes or inverts the gap these values don't hold.", "The tests that give the known error had no compound of Hg.", "The remaining notes are on the crystal's structure and ground state.", "Without spin–orbit coupling, a narrow gap in r²SCAN+rVV10 of a compound of Sb, Te, Hg or Tl can be too wide as well as too narrow.", "With spin–orbit coupling a gap in r²SCAN+rVV10 is usually too narrow, so it needn't be nearer the real one than the gap without."], "structure": {"cell": {"a": 4.238, "c": 6.248}, "sites": [["Hg", "1a", 0, 0, 0], ["Be", "1c", 0.5, 0.5, 0.5], ["Te", "2g", 0, 0.5, 0.2919]], "relaxed_in": "r²SCAN+rVV10", "starting_structure": "a calculated one from the Open Quantum Materials Database"}, "values": {"powder_d_pm_per_V": 67.2, "largest_d_with_pump_and_harmonic_polarised_alike_pm_per_V": 91.8, "light_polarised_for_that_d": "along [201]", "d_pm_per_V": {"d31": -79.5}, "refractive_indices_for_light_polarised": {"across c": 3.069, "along c": 3.134}, "miller_ratio_pm_per_V": 0.107}, "ground_state": {"method": "r²SCAN+rVV10", "program": "dft", "energy_above_hull_meV_per_atom": 52, "magnetic_order": "none"}, "notes_on_the_results": {"notes": ["Miller's ratio is the powder's d over the cube of the mean linear susceptibility. The run bounds its own numerical error at 0.11 pm/V in an entry of d."]}, "run_times": {"this_property": ["r²SCAN DFPT Raman tensors and χ⁽²⁾ with their ground state (4 atoms, 144 k-points, 1,352-point k-mesh for the density and further k-points of its own for the field's response): 2.6 min on 16 vCPUs (Intel Xeon)."]}}